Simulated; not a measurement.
{"formula": "Na2SeO4", "space_group": "Fddd", "property": "Seebeck coefficient against doping and temperature", "of": {"carriers": "holes"}, "method": {"name": "Boltzmann equation at a constant relaxation time, on r²SCAN's bands with spin–orbit coupling", "program": "The DFT code and BoltzTraP2 26.3.1", "known_error": "In our only tests with gaps over 1 eV in r²SCAN, on three oxides and TiCoSb, whose gaps reach 2.2 eV, it fell short of all 14 measured coefficients, typically by a third."}, "notes": ["BoltzTraP2 interpolated the bands from 117 k-points that symmetry leaves distinct, and misses further points near the edges by about 1 meV.", "Each mass is that of one parabolic band with as many holes and the same conductivity or Seebeck coefficient.", "The values without an axis are for grains of all orientations side by side.", "While one sign of carrier conducts, the coefficient depends on how the relaxation time changes with energy, and not on its length. The second set of values has scattering in proportion to the density of states, which in doped crystals missed measurements by more, nearly always falling short, and sometimes had the wrong sign.", "Doping only moves the Fermi level in the static crystal's bands, which is crude at 10²¹ per cm³. Phonon drag and polarons are left out, and whether the crystal can be so doped or so heated isn't calculated.", "The remaining notes are on the crystal's structure and ground state.", "The gap in r²SCAN is typically 20 to 30% too narrow, by our tests."], "caution": "Some of these results are doubtful; see the notes after them.", "values": {"net_doping_per_cm3": [1e+18, 1e+19, 1e+20, 1e+21], "seebeck_coefficient_microvolt_per_K": {"300 K": [779, 581, 383, 185], "600 K": [821, 623, 424, 224], "900 K": [849, 651, 452, 253]}, "seebeck_coefficient_with_scattering_by_density_of_states_microvolt_per_K": {"300 K": [757, 559, 362, 178], "600 K": [821, 623, 424, 226], "900 K": [844, 645, 447, 247]}, "seebeck_coefficient_by_axis_microvolt_per_K": {"a": {"300 K": [782, 584, 386, 192], "600 K": [835, 636, 438, 239], "900 K": [863, 664, 466, 267]}, "b": {"300 K": [777, 579, 381, 184], "600 K": [825, 626, 428, 228], "900 K": [856, 658, 460, 261]}, "c": {"300 K": [780, 581, 383, 183], "600 K": [813, 615, 416, 215], "900 K": [838, 640, 441, 241]}}, "conductivity_over_relaxation_time_1e18_per_ohm_m_s": {"300 K": [0.0044, 0.044, 0.44, 4.1], "600 K": [0.0033, 0.033, 0.33, 3.1], "900 K": [0.0026, 0.026, 0.26, 2.5]}, "conductivity_over_relaxation_time_by_axis_1e18_per_ohm_m_s": {"a": {"300 K": [0.0021, 0.021, 0.2, 1.9], "600 K": [0.0017, 0.017, 0.17, 1.6], "900 K": [0.0014, 0.014, 0.14, 1.4]}, "b": {"300 K": [0.0046, 0.046, 0.45, 4.2], "600 K": [0.0035, 0.035, 0.34, 3.3], "900 K": [0.0028, 0.028, 0.28, 2.7]}, "c": {"300 K": [0.0065, 0.065, 0.65, 6.2], "600 K": [0.0048, 0.048, 0.48, 4.5], "900 K": [0.0036, 0.036, 0.36, 3.4]}}, "fermi_level_below_the_valence_band_top_eV": {"300 K": [-0.18, -0.12, -0.06, 0.01], "600 K": [-0.4, -0.29, -0.17, -0.04], "900 K": [-0.64, -0.47, -0.29, -0.1]}, "conductivity_mass_in_electron_masses": {"300 K": [6.4, 6.4, 6.5, 6.9], "600 K": [8.5, 8.5, 8.6, 9.0], "900 K": [11, 11, 11, 11]}, "seebeck_mass_in_electron_masses": {"300 K": [9.2, 9.1, 9.1, 8.4], "600 K": [6.3, 6.3, 6.3, 5.9], "900 K": [5.2, 5.2, 5.2, 5.0]}, "highest_power_factor_over_relaxation_time_1e10_W_per_m_K2_s": {"300 K": 14, "600 K": 16, "900 K": 16}, "doping_at_that_power_factor_per_cm3": {"300 K": 1e+21, "600 K": 1e+21, "900 K": 1e+21}, "seebeck_coefficient_at_that_power_factor_microvolt_per_K": {"300 K": 185, "600 K": 224, "900 K": 253}, "gap_of_these_bands_eV": 4.38}, "structure": {"origin_choice": 2, "cell": {"a": 6.091, "b": 10.09, "c": 12.549}, "sites": [["Na", "16f", 0.125, 0.4403, 0.125], ["Se", "8a", 0.125, 0.125, 0.125], ["O", "32h", 0.03, 0.2763, 0.4477]], "relaxed_in": "r²SCAN", "starting_structure": "a measured one from the Crystallography Open Database"}, "ground_state": {"method": "r²SCAN", "program": "dft", "energy_above_hull_meV_per_atom": 0, "magnetic_order": "none"}, "notes_on_the_results": {"notes": ["The holes are so heavy that they may hop rather than move in bands, which the calculation assumes.", "The bands have a gap of 4.38 eV, against a gap of 4.38 eV without spin–orbit coupling.", "Within 0.3 eV of their top, the valence bands have maxima at a point near k = (0, 0.4, 0) (2 valleys), at Γ (one valley, 0.15 eV lower), at a point near k = (0, 0, 0.74) (one valley, 0.27 eV lower), at a point near k = (0, 0.4, 1) (2 valleys, 0.27 eV lower) and further off at other points. Here k is in the reciprocal axes of the conventional cell. Valleys with a barrier of under 15 meV between them count as one.", "The highest power factor is sought among the dopings of 10¹⁷ to 10²¹ per cm³ that give the coefficient the carriers' own sign, and leave the Fermi level within 0.5 eV of the gap. At 300, 600 and 900 K it is still rising at one of those limits.", "The remaining notes are on the crystal's structure and ground state.", "Learned potentials relaxed some other structures of this formula and put them higher, and DFT didn't calculate them, so one may still be lower."]}, "run_times": {"this_property": ["r²SCAN+SOC single point with band energies, 3 runs (14 atoms, 48 k-points): from 10 s (bands at 42 k-points) to 14 s (bands at 80 k-points) on 16 vCPUs (AMD EPYC), summing to 34 s.", "BoltzTraP2, band interpolation and Boltzmann transport (14 atoms, 10 bands, 117 irreducible k-points): 6 s on 4 vCPUs (AMD EPYC).", "BoltzTraP2, band interpolation and search for valleys (14 atoms, 10 bands, 117 irreducible k-points): 3 s on 4 vCPUs (AMD EPYC).", "Together these used 9.7 vCPU-minutes."]}}